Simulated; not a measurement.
{"formula": "Hf3Pd4In2", "space_group": "P-3m1", "property": "optical response and colour of a metal", "method": {"name": "r²SCAN", "program": "dft", "known_error": "In our tests on 21 metals, its reflectance near 633 nm missed the measured one by 4 percentage points in the median, but by 19 to 28 in copper, TiN and AuAl₂, and in an earlier test by 38 in VN."}, "notes": ["The spectrum is that of independent particles, without local fields or spin–orbit coupling. The free electrons' damping isn't calculated, but taken as 0.1 eV. The transitions between bands are smeared by 0.1 eV, and their lifetimes, which would smooth peaks and dips, are left out.", "A reflectance is a flat surface's at normal incidence, and the colour is that of its mirror reflection in daylight. They and ε are means over polarisations. The film is free-standing and has that mean ε, and the sunlight is AM1.5G. The sphere is far smaller than the wavelength, and a value for a range is a mean over photon energy. The dip is the lowest clear local minimum from 390 to 750 nm, and its place is only rough.", "The lowest plasmon is taken as the first energy at which ε₁ rises through zero with an ε₂ under 2, or under 5 if that zero is sharp. The strongest peak of energy loss can lie far higher. Over 8 eV ε₁ often grazes zero, so the plasmon can be many eV wide, and another zero could have counted. Its energy hasn't been tested against measurement."], "structure": {"cell": {"a": 4.637, "c": 8.714}, "sites": [["Hf", "1a", 0, 0, 0], ["Hf", "2d", "1/3", "2/3", 0.4163], ["Pd", "2c", 0, 0, 0.3395], ["Pd", "2d", "1/3", "2/3", 0.0875], ["In", "2d", "1/3", "2/3", 0.7736]], "relaxed_in": "r²SCAN", "starting_structure": "a calculated one from the Alexandria database"}, "values": {"unscreened_plasma_energy_of_free_electrons_eV": 2.32, "least_unscreened_plasma_energy_over_polarisations_eV": 2.1, "polarisation_of_plasmon_and_onset": "along c", "lowest_plasmon_eV": 12.45, "interband_onset_eV": null, "reflectance_percent": {"450 nm": 42, "550 nm": 44, "633 nm": 50, "650 nm": 51}, "permittivity_at_633_nm": {"ε1": -0.98, "ε2": 14}, "dip_in_reflectance": {"wavelength_nm": 410, "reflectance_percent": 40}, "interband_ε2": {"0.5 eV": 67, "0.75 eV": 63, "1 eV": 42, "1.25 eV": 40, "1.5 eV": 21, "2 eV": 14, "3 eV": 12, "5 eV": 9.8}, "plasmonic_quality_−ε1/ε2_at_633_nm": 0.07, "colour_CIELAB": {"L*": 73, "a*": 4, "b*": 3, "C*": 5}, "sunlight_absorbed_by_an_opaque_piece_percent": 44, "daylight_through_a_10_nm_film_percent": 33, "width_of_hyperbolic_range_eV": 0.0, "absorption_of_a_small_sphere_in_water_um2_per_um3": {"400 to 700 nm": 17, "700 to 1350 nm": 5.4}, "mean_interband_ε2_from_800_to_2500_nm": 47}, "ground_state": {"method": "r²SCAN", "program": "dft", "energy_above_hull_meV_per_atom": 82, "magnetic_order": "none"}, "notes_on_the_results": {"notes": ["The free electrons' plasma energy is 2.32 eV (2.1 across c and 2.7 along c). The plasmon is given for light polarised along c, where the crystal conducts best. That polarisation's ε₁ first rises through zero at 0.49 eV, but with an ε₂ of 70 that is too damped to count as a plasmon. The lowest zero that is sharp, or has little loss, is the plasmon at 12.45 eV.", "For light polarised along c, the ε₂ of the transitions between bands is already over 1 at 0.3 eV, the lowest energy that is looked at, so no onset is given. A clear window, in which it stays under 1 just above the plasmon, is looked for only where the plasmon lies under 5 eV.", "At 633 nm, depending on the polarisation, it reflects 49% across c and 52% along c, a contrast of 3 points.", "The absorption of a small sphere of it in water has no strong, clear peak between 0.5 and 5 eV, but rises to 50 μm² per μm³ by 5 eV. The sphere's plasmon needs ε₁ near −3.5 and a small ε₂.", "From 4.33 eV to 4.79 eV, ε₁ is negative for one polarisation and positive for another, and that is the widest of several such stretches. But to count as hyperbolic it has to be larger in size than ε₂ in both, and no such range is 0.05 eV wide. Within that stretch it comes nearest at 4.64 eV, where ε is −1.1 + 11i across c and 1.4 + 10i along c."]}, "run_times": {"this_property": ["r²SCAN single point with independent-particle optics (9 atoms, 450 k-points, 173 bands, k·p interpolation between the k-points): 6.6 min on 4 vCPUs (Intel Xeon)."]}}